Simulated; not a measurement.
{"formula": "BaSrRhCu", "space_group": "R3m", "property": "electric field gradients and quadrupole couplings", "method": {"name": "r²SCAN+rVV10", "program": "dft", "known_error": "In our tests on 74 crystals, 83 quadrupole couplings of various elements lay typically 10% from the measured ones, and within 25% four times in five, though small ones can be far off."}, "notes": ["The gradients are for atoms at rest. Vzz is the tensor's principal value of largest size. A coupling is the size of eQVzz/h, for the isotope's tabulated quadrupole moment Q (Stone, IAEA, INDC(NDS)-0833, 2021)."], "caution": "Some of these results are doubtful; see the notes after them.", "values": {"sites": {"Ba": {"Vzz_1e21_V_per_m2": -7.54, "asymmetry": 0.0, "isotope": "137Ba", "quadrupole_coupling_size_MHz": 43.0, "highest_NQR_line_MHz": 21.5}, "Sr": {"Vzz_1e21_V_per_m2": -1.59, "asymmetry": 0.0, "isotope": "87Sr", "quadrupole_coupling_size_MHz": 11.8, "highest_NQR_line_MHz": 1.96}, "Rh": {"Vzz_1e21_V_per_m2": 4.71, "asymmetry": 0.0}, "Cu": {"Vzz_1e21_V_per_m2": 4.25, "asymmetry": 0.0, "Vzz_axis": "along c", "isotope": "63Cu", "quadrupole_coupling_size_MHz": 22.6, "highest_NQR_line_MHz": 11.3}}}, "structure": {"cell": {"a": 4.302, "c": 24.22}, "sites": [["Ba", "3a", 0, 0, 0], ["Sr", "3a", 0, 0, 0.1649], ["Rh", "3a", 0, 0, 0.7509], ["Cu", "3a", 0, 0, 0.4198]], "relaxed_in": "r²SCAN+rVV10", "starting_structure": "a calculated one from the Alexandria database"}, "ground_state": {"method": "r²SCAN+rVV10", "program": "dft", "energy_above_hull_meV_per_atom": 0, "magnetic_order": "none"}, "notes_on_the_results": {"notes": ["By Löwdin's projections, Cu's d orbitals hold 9.71 electrons, and dxy + dx²−y² − (dxz + dyz)/2 − dz² is −0.06, with z along the axis of Vzz. These counts move charge from anions to cations, so they compare only between sites with like neighbours, and to about 0.03 electron. A positive imbalance makes Vzz more positive, but uneven p orbitals, which aren't counted, often outweigh it.", "At Ba, Sr and Rh, a coarser mesh of k-points may change the gradient by up to a quarter, or by 0.04 × 10²¹ V/m² where it is small."]}, "run_times": {"this_property": ["r²SCAN+rVV10 single point with electric field gradients, 2 runs (4 atoms): 18 s (3,200 k-points) and 33 s (8,788 k-points) on 16 vCPUs (AMD EPYC).", "r²SCAN+rVV10 single point (4 atoms, 2,048 k-points): 57 s on 4 vCPUs (AMD EPYC).", "Together these used 17 vCPU-minutes."]}}